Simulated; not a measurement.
{"title": "Co-reactant's ligand exchange, on α-cristobalite SiO₂(101) with 4.9 single silanols per nm²: first SnMe(NMe₂)₃ binds at O–H and loses NMe₂ as HNMe₂; and in this step NH₃ replaces the grafted group's NMe₂ with NH₂, releasing HNMe₂", "sort": "co-reactant's ligand exchange", "process": "Steps of this sort occur in a co-reactant's half-cycle of atomic layer deposition. These molecules and this surface are one of many combinations that were calculated for comparison, and need not be a working process.", "equation": "O–SnMe(NMe₂)₂* + NH₃ → O–SnMe(NH₂)(NMe₂)* + HNMe₂", "notation": "A star marks what is bound to the surface. The atoms before a grafted atom count the surface's hydrogens that its ligands have taken, and it may be bonded to more. Me is methyl and NMe₂ is dimethylamido.", "surface": "α-cristobalite SiO₂(101) with 4.9 single silanols per nm², carrying the product of O–H* + SnMe(NMe₂)₃ → O–SnMe(NMe₂)₂* + HNMe₂. Its Sn atom is bonded to one O of the face's own", "molecules": ["SnMe(NMe₂)₃, tris(dimethylamido)(methyl)tin", "NH₃, ammonia", "HNMe₂, dimethylamine"], "series": [{"series": "on α-cristobalite SiO₂(101) with 4.9 single silanols per nm²: first MMe(NMe₂)₃ binds at O–H and loses NMe₂ as HNMe₂; and in this step NH₃ replaces the grafted group's NMe₂ with NH₂, releasing HNMe₂", "what_changes": "the central atom M", "here": "Sn"}, {"series": "on α-cristobalite SiO₂(101) with 4.9 single silanols per nm²: first a precursor of Sn binds at O–H and loses NMe₂ as HNMe₂; and in this step NH₃ replaces the grafted group's NMe₂ with NH₂, releasing HNMe₂", "what_changes": "the rest of the precursor", "here": "SnMe(NMe₂)₃"}, {"series": "on α-cristobalite SiO₂(101) with 4.9 single silanols per nm²: first SnMe(NMe₂)₃ binds at O–H and loses NMe₂ as HNMe₂; and in this step HY replaces the grafted group's NMe₂ with Y, releasing HNMe₂", "what_changes": "the molecule HY", "here": "NH₃"}], "method": {"slab": "The slab was cut from the bulk crystal, with two sheets of tetrahedra. Its lowest layers are held at the bulk's places, and their cut bonds are capped with H. Its top was annealed with the learned potential PET-MAD-S 1.6, and r²SCAN+rVV10 then chose among several forms. The cell has r²SCAN+rVV10's own lattice constants. For this record DFT relaxed all but the 40 held atoms of the slab's 134 (SnSi₃₂C₅H₃₀N₂O₆₄), in a periodic cell of 12.86 by 12.86 Å at 99° (1.63 nm²) that is 25 Å high. Any DFT that went into making the slab beforehand, as for its lattice constants, was done in our DFT code, another plane-wave PAW code.", "dft": "Plane-wave PAW DFT in VASP 6.6.1, with a cutoff of 500 eV, the Γ point alone, Gaussian smearing of 0.01 eV and a dipole correction. Each gas is one molecule in a box, at the same cutoff. The PAW datasets are VASP's C_GW_new, H_GW, N_GW_new, O_GW_new, Si and Sn_d, whose projectors are applied in real space on slabs. Structures were converged on r²SCAN+rVV10's own forces, to 0.03 eV/Å unless a doubt says otherwise, by our optimiser, in which a learned potential only chooses the next point. Each energy is then a single point from a fresh start, with its total moment held at a whole number. Where a closed shell on a slab had orbitals that polarise easily, or a narrow gap, a start with opposed moments was tried too, and a triplet if that won, if the gap was narrow or, in r²SCAN+rVV10, if one atom had filled and empty levels close together. A molecule with a small gap was tried at other total moments. Other methods began from r²SCAN+rVV10's moments, and on a slab kept an open shell's total. The lowest state is given, and that search can miss a lower one. The values in HSE06-D3(BJ), rev-vdW-DF2 and RPBE are such single points on r²SCAN+rVV10's structures, and not those methods' own minima or saddles. RPBE has no dispersion term, so can put a state that dispersion binds, as it does a large adsorbed molecule, far too high. Short launches in RPBE start each run, seed its spins, and print the charges of r²SCAN+rVV10's orbitals, which they then hold still. Their energies and forces, of which VASP can warn, aren't used.", "search": "Paths were searched with the potential PET-MAD (PET-MAD-S 1.6, learned from r²SCAN without spin), with D3(BJ) added. From 6 choices of reacting atoms it relaxed 274 poses with the bonds half made, tried to climb from 34 of them to saddles, and drove the bonds from 20 other starts, and found 33 paths, repeats included. The choices were of these sorts: at the grafted Sn, with the molecule's hydrogen going straight to the NMe₂; at the grafted Sn, with the molecule's proton passed on by an OH bonded to one Si. A second learned potential made 159 further searches for saddles and relaxed 200 poses of the adsorbed gas. 7 of the lowest paths were then tried in DFT. The record gives one that runs downhill from the gas if there is one, and otherwise the lowest, preferring those without side reactions. Each saddle has a negative curvature in DFT, and was followed down on both sides. A lower path, or another reaction altogether, may exist. Any barrier between the gas and the path's start wasn't searched for in DFT.", "clusters": "A value “on a cluster” is the slab's in HSE06-D3(BJ), plus the named method's less HSE06-D3(BJ)'s on C3H19N3O2SiSn, which is cut from each structure around the reacting atoms, with H on its 6 cut bonds. A gas is its own cluster. Those runs are PySCF's, all-electron and scalar-relativistic (X2C), with density fitting and no counterpoise correction. The functionals are in x2c-TZVPPall with added diffuse functions, and the VV10 and rVV10 terms are evaluated on densities that were converged without them. CCSD(T) is on restricted Hartree–Fock orbitals in x2c-TZVPPall, with a frozen core, and without the empty natural orbitals that MP2 and HSE06 hardly fill. MP2 adds those orbitals and the step to x2c-QZVPPall with diffuse functions, without extrapolating. Whatever the cluster leaves out, such as most of a molecule's binding by dispersion, stays the hybrid's. As a test of the cut, the change from r²SCAN+rVV10 to HSE06-D3(BJ) in the barrier differs by 0.04 eV between cluster and slab, or 16% of that value. In six other cases, ωB97M-V's values on a cluster lay a mean 0.07 eV (6%) from its values on the whole slab in our DFT code, mostly binding more, and 0.19 eV (25%) for one adsorption.", "zero_point_terms": "They are harmonic, from the vibrations of 14 atoms at and around the reacting bonds, with all the others held. Each is for r²SCAN+rVV10's own states, and needn't suit a method whose value is between others. None is given for a value whose free molecule isn't wholly among those atoms. DFT's are from central differences of 0.03 Å, which soften the turning of an X–H, so that a free H₂'s or HF's reads up to about 200i cm⁻¹. "}, "known_errors": ["This sort of step missed our check against measurements. Against 4 measured apparent activation energies, of silanes with silica's OH and of water with Al–CH₃, with zero-point terms added, r²SCAN+rVV10 was off by 0.27 eV on average (31% of their mean size), and too low in 2. On the same structures the error was 0.26 eV (30%) in HSE06-D3(BJ), 0.28 eV (33%) in rev-vdW-DF2, 0.48 eV (56%) in RPBE. Of 5 differences over 0.3 eV between those cases, r²SCAN+rVV10 had the right sign in 3, and was off by 0.45 eV (55%) on average. One reference was measured in supercritical CO₂, and one is our slope through two measured rates. No barrier of a metal precursor, or on a nitride, was checked. As a rough test of energies, one molecule's ligand exchanges in r²SCAN+rVV10 released this share of a whole cycle's measured heat, which includes the film's condensation: 72% for Al₂O₃. These checks, and any counts of repeated searches, are from calculations in our DFT code, another code. On our DFT code's structures for 81 cases, VASP's barriers and energies differed from that code's by a mean 0.016 eV in r²SCAN+rVV10 (1.4% of their mean size), by 0.009 eV or less in HSE06-D3(BJ) and RPBE (under 1%), and by 0.031 eV in rev-vdW-DF2 (3%). In the 38 quickest of 64 cases that were repeated whole, r²SCAN+rVV10's values differed by a median 0.013 eV (1%). But three of those searches ended with another path or site, and had values up to fourfold, or 1.5 eV, apart.", "In 97 random steps of this kind, searched with one potential, a second search with twice the tries found a path more than 0.1 eV lower, or one with no barrier, in 16, where barriers averaged 0.9 eV. Three slower ones hadn't ended, and neither search can find a mechanism that wasn't among its routes.", "In our DFT code, a finer k-mesh moved barriers and reaction energies by under 0.01 eV on average (under 1%), and by 0.17 eV at most.", "Energies are electronic ones, extrapolated to no smearing, with no zero-point, thermal or entropy terms and no spin–orbit coupling. They hold for this slab and coverage, and the slab's size wasn't varied for this case."], "doubts": ["Some of these results are doubtful; see the notes after them."], "reacting_bonds": {"site_and_mechanism": "at the grafted Sn, with the molecule's proton passed on by an OH bonded to one Si", "bonds_to_form": ["Sn112–N135", "H136–O105", "H102–N118"], "bonds_to_break": ["N135–H136", "O105–H102"], "bonds_free_to_break_or_stay": ["Sn112–N118"]}, "outcome": "One saddle was found on the path. The path's largest rise is from the path's end to the products apart.", "values": [{"quantity": "barrier", "definition": "The energy of the saddle less that of the adsorbed complex. The path itself starts 0.26 eV above the latter, and no barrier between those two was calculated.", "eV": {"r²SCAN+rVV10": 0.26, "CCSD(T) on a cluster": 0.57, "HSE06-D3(BJ)": 0.5, "rev-vdW-DF2": 0.4, "RPBE": 0.89, "ωB97M-V on a cluster": 0.54}, "agreement": "The slab's 3 methods with dispersion span 0.24 eV, or 92% of r²SCAN+rVV10's value.", "zero_point_term_to_add_eV": {"r²SCAN+rVV10": -0.04}}, {"quantity": "saddle's energy from the gas", "definition": "The energy of the saddle less that of the reactants apart. It's negative where the saddle lies below the gas's level.", "eV": {"r²SCAN+rVV10": -0.38, "CCSD(T) on a cluster": -0.07, "HSE06-D3(BJ)": -0.15, "rev-vdW-DF2": -0.22, "RPBE": 0.54, "ωB97M-V on a cluster": -0.1}, "agreement": "The slab's 3 methods with dispersion agree on the sign, and span 0.23 eV, or 61% of r²SCAN+rVV10's value. RPBE, without dispersion, has the opposite sign to r²SCAN+rVV10.", "zero_point_term_to_add_eV": {"r²SCAN+rVV10": 0.06}}, {"quantity": "reverse barrier", "definition": "The energy of the saddle less that of the path's end.", "eV": {"r²SCAN+rVV10": 0.65, "CCSD(T) on a cluster": 0.78, "HSE06-D3(BJ)": 0.69, "rev-vdW-DF2": 0.59, "RPBE": 0.65, "ωB97M-V on a cluster": 0.78}, "agreement": "The slab's 3 methods with dispersion span 0.10 eV, or 15% of r²SCAN+rVV10's value.", "zero_point_term_to_add_eV": {"r²SCAN+rVV10": -0.08}}, {"quantity": "largest rise", "definition": "Each method's own largest rise from one state to a later one, between the reactants and the products, among the states that it calculated. In r²SCAN+rVV10 it's from the path's end to the products apart.", "eV": {"r²SCAN+rVV10": 1.02, "CCSD(T) on a cluster": 0.9, "HSE06-D3(BJ)": 0.83, "rev-vdW-DF2": 0.87, "RPBE": 0.89, "ωB97M-V on a cluster": 0.89}, "agreement": "The slab's 3 methods with dispersion span 0.19 eV, or 19% of r²SCAN+rVV10's value."}, {"quantity": "adsorption energy", "definition": "The energy of the adsorbed complex less that of the reactants apart. It's negative where the gas binds, before it reacts. Only places near the reacting sites were searched.", "eV": {"r²SCAN+rVV10": -0.64, "CCSD(T) on a cluster": -0.64, "HSE06-D3(BJ)": -0.65, "rev-vdW-DF2": -0.62, "RPBE": -0.36, "ωB97M-V on a cluster": -0.64}, "agreement": "The slab's 3 methods with dispersion agree on the sign, and span 0.03 eV, or 5% of r²SCAN+rVV10's value. RPBE, without dispersion, has the same sign as r²SCAN+rVV10.", "zero_point_term_to_add_eV": {"r²SCAN+rVV10": 0.1}}, {"quantity": "reaction energy", "definition": "The energy of the products apart less that of the reactants apart. It's negative where the step releases energy. The surface after was relaxed from this path's end, and may not be in its lowest form.", "eV": {"r²SCAN+rVV10": -0.01, "CCSD(T) on a cluster": 0.05, "HSE06-D3(BJ)": -0.01, "rev-vdW-DF2": 0.06, "RPBE": -0.29, "ωB97M-V on a cluster": 0.01}, "agreement": "The slab's 3 methods with dispersion lie on both sides of zero, and span 0.07 eV."}, {"quantity": "reaction energy to the lowest product found", "definition": "The same equation's energy, to the lowest product of a separate search over sites and conformers, which a learned potential proposed and DFT relaxed. No path to that product was calculated. This case's series take this value. Its route or site, before it relaxed: at the grafted Sn, with the molecule's hydrogen going straight to the NMe₂.", "eV": {"r²SCAN+rVV10": -0.08, "HSE06-D3(BJ)": -0.08, "rev-vdW-DF2": -0.04, "RPBE": -0.33}, "agreement": "The slab's 3 methods with dispersion agree on the sign, and span 0.04 eV. RPBE, without dispersion, has the same sign as r²SCAN+rVV10."}, {"quantity": "reaction energy before anything leaves", "definition": "The energy of the path's end less that of the reactants apart.", "eV": {"r²SCAN+rVV10": -1.02, "CCSD(T) on a cluster": -0.85, "HSE06-D3(BJ)": -0.84, "rev-vdW-DF2": -0.81, "RPBE": -0.11, "ωB97M-V on a cluster": -0.88}, "agreement": "The slab's 3 methods with dispersion agree on the sign, and span 0.21 eV, or 21% of r²SCAN+rVV10's value. RPBE, without dispersion, has the same sign as r²SCAN+rVV10.", "zero_point_term_to_add_eV": {"r²SCAN+rVV10": 0.14}}, {"quantity": "desorption energy of what leaves", "definition": "The energy of the products apart less that of the path's end. It includes the surface's relaxation afterwards, and no barrier to it was searched for.", "eV": {"r²SCAN+rVV10": 1.02, "CCSD(T) on a cluster": 0.9, "HSE06-D3(BJ)": 0.83, "rev-vdW-DF2": 0.87, "RPBE": -0.18, "ωB97M-V on a cluster": 0.89}, "agreement": "The slab's 3 methods with dispersion agree on the sign, and span 0.19 eV, or 19% of r²SCAN+rVV10's value. RPBE, without dispersion, has the opposite sign to r²SCAN+rVV10."}], "notes": ["No rate is given, since the barrier or the vibrations that were calculated don't support one.", "HSE06-D3(BJ)'s exact exchange is on VASP's coarser grid (PRECFOCK = Fast). "], "states": {"about": "All of these are r²SCAN+rVV10's, unless a key names another method. An atom's number is its place in the cell, and a bonded neighbour is any atom within about 1.3 times the sum of the covalent radii, which at a saddle can be a mere contact. Energies count from the surface before the step, with any arriving gas far away. An imaginary wavenumber is from DFT's curvature along a direction that the optimiser's model gave, so its size is roughly a lower limit. Stiff vibrations are the harmonic ones above 1300 cm⁻¹, of the atoms around the reacting bonds alone. A slab's gap and edges are those of the whole thin slab at its k-points, surface states and underside included, so they aren't the material's own. Where a molecule has no bound empty level, its LUMO is a state of its box. The dipole is the whole cell's, and is positive where its positive end is on top. Bader's charges are from VASP's smooth valence density, in basins that critic2 found, and in tests lay up to 0.23 e from those of our DFT code (about 6% of Si's, and 10% of H's). ", "in_order": [{"state": "the surface before the step", "is": "a minimum", "lengths_Å": {"H102–N118": 1.91, "O105–H102": 0.99, "Sn112–N118": 2.05}, "stiff_vibrations_per_cm": [3262], "bonded_neighbours_Å": {"H102": "O105 0.99", "O105": "H102 0.99, Si81 1.61", "Sn112": "O98 1.96, N118 2.05, N127 2.06, C113 2.13", "N118": "C117 1.46, C119 1.47, Sn112 2.05"}, "bader_charges_e": {"H102": 0.68, "O105": -1.51, "Sn112": 2.01, "N118": -1.23}, "gap_eV": {"r²SCAN+rVV10": 4.24, "HSE06-D3(BJ)": 5.14}, "band_edges_from_the_vacuum_eV": {"r²SCAN+rVV10": {"highest_filled": -5.52, "lowest_empty": -1.29}, "HSE06-D3(BJ)": {"highest_filled": -6.19, "lowest_empty": -1.06}}, "dipole_e_Å": 0.89}, {"state": "the arriving gas", "is": "a molecule of NH₃", "lengths_Å": {"N135–H136": 1.01}, "stiff_vibrations_per_cm": [1663, 1665, 3449, 3570, 3574], "bonded_neighbours_Å": {"N135": "H137 1.01, H136 1.01, H138 1.01", "H136": "N135 1.01"}, "bader_charges_e": {"N135": -1.23, "H136": 0.41}, "homo_lumo_gap_eV": {"r²SCAN+rVV10": 6.21, "HSE06-D3(BJ)": 6.75}}, {"state": "the adsorbed complex", "is": "a minimum off the path, the lowest that was found with the gas whole, which may lie at another site", "energy_eV": -0.64, "lengths_Å": {"N135–H136": 1.02, "N135–H103": 1.74, "H137–O100": 2.21}, "stiff_vibrations_per_cm": [1657, 1679, 3208, 3391, 3491, 3555], "bonded_neighbours_Å": {"O100": "H104 0.97, Si76 1.63", "H103": "O99 1.01", "N135": "H138 1.01, H136 1.02, H137 1.02", "H136": "N135 1.02", "H137": "N135 1.02"}, "bader_charges_e": {"O100": -1.5, "H103": 0.66, "N135": -1.3, "H136": 0.45, "H137": 0.48, "sum over the atoms from the gas": 0.06}, "gap_eV": {"r²SCAN+rVV10": 4.26, "HSE06-D3(BJ)": 5.12}, "dipole_e_Å": 1.1}, {"state": "the path's start", "is": "a minimum", "energy_eV": -0.38, "lengths_Å": {"Sn112–N135": 2.25, "H136–O105": 1.9, "H102–N118": 1.53, "N135–H136": 1.03, "O105–H102": 1.06, "Sn112–N118": 2.15}}, {"state": "the saddle", "is": "a saddle", "energy_eV": -0.38, "lengths_Å": {"Sn112–N135": 2.24, "H136–O105": 1.87, "H102–N118": 1.46, "N135–H136": 1.04, "O105–H102": 1.1, "Sn112–N118": 2.16}, "angles_deg": {"H136–N135–Sn112": 105, "N118–Sn112–N135": 84, "N135–H136–O105": 159, "H102–O105–H136": 82, "O105–H102–N118": 159, "Sn112–N118–H102": 106}, "stiff_vibrations_per_cm": [1327, 1611, 1651, 1666, 3124, 3179, 3535], "bonded_neighbours_Å": {"H102": "O105 1.10", "O105": "H102 1.10, Si81 1.60", "N118": "C117 1.46, C119 1.47, Sn112 2.16", "N135": "H138 1.01, H137 1.03, H136 1.04, Sn112 2.24", "H136": "N135 1.04"}, "bader_charges_e": {"H102": 0.63, "O105": -1.52, "Sn112": 2.1, "N118": -1.22, "N135": -1.42, "H136": 0.54}, "gap_eV": {"r²SCAN+rVV10": 4.0, "HSE06-D3(BJ)": 4.71}, "dipole_e_Å": 0.95}, {"state": "the path's end", "is": "a minimum", "energy_eV": -1.02, "lengths_Å": {"Sn112–N135": 2.06, "H136–O105": 1.01, "H102–N118": 1.02, "N135–H136": 1.7, "O105–H102": 2.26, "Sn112–N118": 2.4}, "stiff_vibrations_per_cm": [1432, 1552, 2835, 3396, 3401, 3528], "bonded_neighbours_Å": {"H102": "N118 1.02", "O105": "H136 1.01, Si81 1.61", "N118": "H102 1.02, C117 1.47, C119 1.47, Sn112 2.40", "N135": "H138 1.02, H137 1.02, Sn112 2.06", "H136": "O105 1.01"}, "bader_charges_e": {"H102": 0.48, "O105": -1.52, "Sn112": 2.1, "N118": -1.2, "N135": -1.37, "H136": 0.67}, "gap_eV": {"r²SCAN+rVV10": 4.38, "HSE06-D3(BJ)": 5.07}, "dipole_e_Å": 0.88}, {"state": "the surface after the step", "is": "a minimum", "lengths_Å": {"Sn112–N135": 2.04, "H136–O105": 0.99, "N135–H136": 1.85}, "stiff_vibrations_per_cm": [1547, 3214, 3426, 3542], "bonded_neighbours_Å": {"O105": "H136 0.99, Si81 1.62", "N135": "H138 1.02, H137 1.02, Sn112 2.04", "H136": "O105 0.99"}, "bader_charges_e": {"O105": -1.5, "Sn112": 2.04, "N135": -1.38, "H136": 0.66}, "gap_eV": {"r²SCAN+rVV10": 4.68, "HSE06-D3(BJ)": 5.53}, "band_edges_from_the_vacuum_eV": {"r²SCAN+rVV10": {"highest_filled": -6.08, "lowest_empty": -1.4}, "HSE06-D3(BJ)": {"highest_filled": -6.75, "lowest_empty": -1.22}}, "dipole_e_Å": 0.96}, {"state": "the leaving gas", "is": "a molecule of C₂H₇N", "lengths_Å": {"H102–N118": 1.01}, "stiff_vibrations_per_cm": [1469, 3486], "bonded_neighbours_Å": {"H102": "N118 1.01", "N118": "H102 1.01, C119 1.45, C117 1.45"}, "bader_charges_e": {"H102": 0.39, "N118": -1.12}, "homo_lumo_gap_eV": {"r²SCAN+rVV10": 5.12, "HSE06-D3(BJ)": 5.59}}]}, "structures": {"about": "Positions in Å of the reacting groups and the atoms that hold them, with the vacuum along +z. The slab is periodic in its plane, so two bonded atoms may be printed a cell apart. The minima and saddles are r²SCAN+rVV10's."}, "notes_on_the_results": {"doubts": ["One of the potential's lowest adsorbed complexes reacted as DFT relaxed it, by this step or another, so there may be a way with no barrier, or a deeper well before the saddle."]}, "run_times": ["search for the lowest product with the learned potential PET-MAD and D3(BJ), 2 runs (138 to 144 atoms): 583 to 894 s each on 16 vCPUs (AMD EPYC).", "first guesses at the step's saddles with the learned potential PET-MAD and D3(BJ), 2 runs (138 to 144 atoms): 712 to 810 s each on 16 vCPUs (AMD EPYC).", "relaxations with a learned potential, and not DFT, 3 runs (128 to 138 atoms): 43 to 71 s each on one shared H100.", "checks of the proposed structures with the learned potential PET-MAD and D3(BJ), 3 runs (138 to 144 atoms): 69 to 1,896 s each on 8 vCPUs (AMD EPYC).", "search for the step's paths with the learned potential PET-MAD and D3(BJ) (138 atoms): 9,356 s on 16 vCPUs (AMD EPYC).", "searches for saddles and their ends with a learned potential, and not DFT, 3 runs (138 atoms): 24 to 275 s each on one shared H100.", "single points of a molecule or a capped cluster in HSE06-D3(BJ), ωB97M-V, r²SCAN+rVV10, in a triple-zeta basis, in PySCF, 4 runs (4 to 25 atoms): 7 to 152 s each on 8 vCPUs (AMD EPYC, Intel Xeon).", "CCSD(T) of a molecule or a capped cluster in a triple-zeta basis, with MP2 in a quadruple-zeta one, in PySCF, 2 runs (19 to 25 atoms): 440 to 901 s each on 16 vCPUs (AMD EPYC).", "CCSD(T) of a molecule or a capped cluster in a triple-zeta basis, with MP2 in a quadruple-zeta one, in PySCF, 2 runs (4 to 10 atoms): 7 to 17 s each on 8 vCPUs (AMD EPYC, Intel Xeon).", "single points of a molecule or a capped cluster in HSE06-D3(BJ), ωB97M-V, r²SCAN+rVV10, in a triple-zeta basis, in PySCF, 3 runs (29 atoms): 143 to 397 s each on 16 vCPUs (AMD EPYC, Intel Xeon).", "CCSD(T) of a molecule or a capped cluster in a triple-zeta basis, with MP2 in a quadruple-zeta one, in PySCF, in which at least one calculation stopped for want of memory, 3 runs (29 atoms): 63 to 78 s each on 16 vCPUs (AMD EPYC).", "CCSD(T) of a molecule or a capped cluster in a triple-zeta basis, with MP2 in a quadruple-zeta one, in PySCF, 3 runs (29 atoms): 1,339 to 2,351 s each on 32 vCPUs (AMD EPYC)."]}